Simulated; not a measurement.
{"formula": "Ba3AsN", "space_group": "P6_3/mmc", "property": "Seebeck coefficient against doping and temperature", "of": {"carriers": "electrons"}, "method": {"name": "Boltzmann equation at a constant relaxation time, on HSE06's bands with spin–orbit coupling, as our own script fitted them to its levels and r²SCAN's", "program": "The DFT code and BoltzTraP2 26.3.1", "known_error": "In our only tests with gaps over 1 eV in r²SCAN, on three oxides and TiCoSb, whose gaps reach 2.2 eV, it fell short of all 14 measured coefficients, typically by a third."}, "notes": ["BoltzTraP2 interpolated the bands from 42 k-points that symmetry leaves distinct, and misses further points near the edges by about 3 meV.", "Each mass is that of one parabolic band with as many electrons and the same conductivity or Seebeck coefficient.", "The values without an axis are for grains of all orientations side by side.", "While one sign of carrier conducts, the coefficient depends on how the relaxation time changes with energy, and not on its length. The second set of values has scattering in proportion to the density of states, which in doped crystals missed measurements by more, nearly always falling short, and sometimes had the wrong sign.", "Doping only moves the Fermi level in the static crystal's bands, which is crude at 10²¹ per cm³. Phonon drag and polarons are left out, and whether the crystal can be so doped or so heated isn't calculated."], "caution": "Some of these results are doubtful; see the notes after them.", "structure": {"cell": {"a": 7.27, "c": 6.51}, "sites": [["Ba", "6h", 0.8351, 0.6702, 0.25], ["As", "2c", "1/3", "2/3", 0.25], ["N", "2a", 0, 0, 0]], "relaxed_in": "r²SCAN+rVV10", "starting_structure": "a calculated one from the Open Quantum Materials Database"}, "values": {"net_doping_per_cm3": [1e+18, 1e+19, 1e+20, 1e+21], "seebeck_coefficient_microvolt_per_K": {"300 K": [-443, -253, -100, -41], "600 K": [-551, -355, -176, -81], "900 K": [-624, -427, -241, -116]}, "seebeck_coefficient_with_scattering_by_density_of_states_microvolt_per_K": {"300 K": [-357, -177, -53, 1], "600 K": [-470, -275, -105, -8], "900 K": [-533, -336, -152, -25]}, "seebeck_coefficient_by_axis_microvolt_per_K": {"a": {"300 K": [-441, -251, -98, -36], "600 K": [-546, -350, -171, -72], "900 K": [-616, -419, -232, -107]}, "c": {"300 K": [-455, -266, -112, -60], "600 K": [-577, -382, -205, -109], "900 K": [-666, -469, -284, -148]}}, "conductivity_over_relaxation_time_1e18_per_ohm_m_s": {"300 K": [0.067, 0.66, 5.8, 36], "600 K": [0.057, 0.56, 5.2, 36], "900 K": [0.049, 0.48, 4.6, 34]}, "conductivity_over_relaxation_time_by_axis_1e18_per_ohm_m_s": {"a": {"300 K": [0.089, 0.87, 7.6, 42], "600 K": [0.074, 0.73, 6.6, 41], "900 K": [0.061, 0.61, 5.7, 39]}, "c": {"300 K": [0.024, 0.24, 2.3, 24], "600 K": [0.023, 0.23, 2.3, 24], "900 K": [0.023, 0.23, 2.3, 24]}}, "undoped_seebeck_coefficient_microvolt_per_K": {"900 K": -53}, "undoped_seebeck_coefficient_with_scattering_by_density_of_states_microvolt_per_K": {"900 K": 318}, "undoped_seebeck_coefficient_by_axis_microvolt_per_K": {"a": {"900 K": -209}, "c": {"900 K": 353}}, "undoped_conductivity_over_relaxation_time_1e18_per_ohm_m_s": {"900 K": 0.00076}, "undoped_conductivity_over_relaxation_time_by_axis_1e18_per_ohm_m_s": {"a": {"900 K": 0.00083}, "c": {"900 K": 0.00063}}, "undoped_carriers_of_each_sign_per_cm3": {"900 K": 8000000000000000.0}, "fermi_level_above_the_conduction_band_bottom_eV": {"300 K": [-0.06, 0.0, 0.1, 0.35], "600 K": [-0.19, -0.07, 0.07, 0.33], "900 K": [-0.35, -0.17, 0.02, 0.3]}, "conductivity_mass_in_electron_masses": {"300 K": [0.42, 0.43, 0.48, 0.79], "600 K": [0.49, 0.5, 0.54, 0.79], "900 K": [0.58, 0.58, 0.62, 0.83]}, "seebeck_mass_in_electron_masses": {"300 K": [0.67, 0.7, 0.77, 1.4], "600 K": [0.78, 0.79, 0.84, 1.4], "900 K": [0.92, 0.92, 0.97, 1.4]}, "highest_power_factor_over_relaxation_time_1e10_W_per_m_K2_s": {"300 K": 6.1, "600 K": 23, "900 K": 46}, "doping_at_that_power_factor_per_cm3": {"300 K": 1e+21, "600 K": 1e+21, "900 K": 1e+21}, "seebeck_coefficient_at_that_power_factor_microvolt_per_K": {"300 K": -41, "600 K": -81, "900 K": -116}, "with_a_coefficient_of_at_least_100_microvolt_per_K": {"highest_power_factor_over_relaxation_time_1e10_W_per_m_K2_s": {"300 K": 6.0, "600 K": 18}, "doping_at_that_power_factor_per_cm3": {"300 K": 6e+19, "600 K": 4e+20}, "seebeck_coefficient_at_that_power_factor_microvolt_per_K": {"300 K": -130, "600 K": -101}}, "gap_of_these_bands_eV": 1.4}, "ground_state": {"method": "r²SCAN+rVV10", "program": "dft", "energy_above_hull_meV_per_atom": 0, "magnetic_order": "none"}, "notes_on_the_results": {"notes": ["The bands are r²SCAN's, corrected by a fit to HSE06's own levels at 36 k-points. Near the edges the fit misses a point that is left out of it by about 4 meV, on average.", "The bands have a gap of 1.40 eV, against a gap of 1.04 eV in r²SCAN with spin–orbit coupling.", "Within 0.3 eV of their bottom, the conduction bands have minima at Γ (one valley), at Γ (one valley, 0.02 eV higher) and at Γ (one valley, 0.26 eV higher).", "The undoped values hang on the gap, and the coefficient above all on the assumption that electrons and holes have the same relaxation time. At 900 K the two sets disagree even in its sign, so the bands alone don't settle it. At 900 K they hold only for a perfect crystal, since a real one's defects can outnumber so few carriers. At 300 and 600 K the gap is too wide for the sums to give them.", "The highest power factor is sought among the dopings of 10¹⁷ to 10²¹ per cm³ that give the coefficient the carriers' own sign, and leave the Fermi level within 0.5 eV of the gap. At 300, 600 and 900 K it is still rising at one of those limits. At 300 and 600 K its coefficient is under 100 μV/K in size, so the carriers' own conduction of heat would leave a poor thermoelectric.", "The remaining notes are on the crystal's structure and ground state.", "At its size, the gap in r²SCAN+rVV10 is typically 20 to 40% too narrow, by our tests, and can be under half the real one."]}, "run_times": {"this_property": ["r²SCAN single point, 2 runs (10 atoms): 9 s (4×4×4 k-mesh) and 9 s (150 k-points) on 4 vCPUs (AMD EPYC).", "r²SCAN single point with band energies, 2 runs (10 atoms, 4×4×4 k-mesh): 8 s (bands at 3 k-points) and 15 s (bands at 40 k-points) on 4 vCPUs (AMD EPYC).", "r²SCAN+SOC single point with band energies, 4 runs (10 atoms, 4×4×4 k-mesh): from 9 s (bands at 16 k-points) to 10 s (bands at 33 k-points) on 16 vCPUs (AMD EPYC), summing to 38 s.", "Gaussian-process model of a hybrid's correction to the bands, 3 runs: 1 s each on 4 vCPUs (Intel Xeon), summing to 3 s.", "HSE06+SOC single point with band energies, 2 runs (10 atoms, 3×3×3 k-mesh, light settings): 2.1 min (bands at 12 k-points) and 3.1 min (bands at 18 k-points) on 16 vCPUs (AMD EPYC).", "BoltzTraP2, band interpolation and Boltzmann transport (10 atoms, 12 bands, 42 irreducible k-points): 3 s on 4 vCPUs (Intel Xeon).", "BoltzTraP2, band interpolation and search for valleys (10 atoms, 12 bands, 42 irreducible k-points): 2 s on 4 vCPUs (Intel Xeon).", "Together these used 97 vCPU-minutes."]}}